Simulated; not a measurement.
{"formula": "AgPbAsS3", "space_group": "P2_1/c", "property": "point defect", "of": {"defect": "Tl on Pb's site"}, "method": {"name": "r²SCAN supercell at one k-point, searched from several starting structures in PBEsol, corrected for its size, and set against HSE06's band edges", "program": "VASP 6.6.1, with our DFT code for the band edges and the permittivity, and pydefect 0.10.1 for the correction", "known_error": "Twenty-four acceptors' levels were 0.26 eV from measured ones on average, and mostly too deep; formation energies were 0.5 eV off for Schottky and Frenkel pairs, nearly all in halides, and a like calculation of neutral oxygen vacancies was 0.8 eV off."}, "notes": ["Charges from +1 to −1 were calculated, in a supercell of 48 atoms whose images lie 9.6 Å apart. There, at one mean-value k-point, away from Γ, VASP relaxed nine defect structures with PBEsol, and then, with r²SCAN, the best at each charge that the defect held. A relaxation stops, often at its first step in the second functional, once it is predicted to gain under 4 meV more in the first or 8 meV in the second, and that gain is counted. One that runs out of steps may have up to 50 meV left. The size correction (after Kumagai and Oba) uses a static permittivity of 19 to 32 by axis.", "The remaining notes are on the crystal's structure and ground state.", "r²SCAN puts Cu's and Ag's filled d levels too high, so such a compound's gap is typically 0.6 to 1.1 eV too narrow, and can close.", "With spin–orbit coupling a gap in r²SCAN is usually too narrow, so it needn't be nearer the real one than the gap without."], "caution": "Some of these results are doubtful; see the notes after them.", "structure": {"cell": {"a": 6.045, "b": 12.667, "c": 7.417, "beta": 90.12}, "sites": [["Ag", "4e", 0.1931, 0.2367, 0.3909], ["Pb", "4e", 0.2581, 0.5877, 0.3393], ["As", "4e", 0.2729, 0.5937, 0.8488], ["S", "4e", 0.0958, 0.1277, 0.6556], ["S", "4e", 0.2794, 0.0497, 0.1636], ["S", "4e", 0.381, 0.7159, 0.6434]], "relaxed_in": "r²SCAN", "starting_structure": "a measured one from the Crystallography Open Database"}, "values": {"host_band_gap_eV": 2.09, "stable_charges": [1, 0, -1], "transition_levels": [{"charges": "+1/0", "above_valence_band_eV": 0.32, "below_conduction_band_eV": 1.76}, {"charges": "0/-1", "above_valence_band_eV": 0.34, "below_conduction_band_eV": 1.74}], "formation_energy_with_fermi_level_at_valence_band_top_eV": {"+1": 0.34, "0": 0.66, "-1": 1.01}, "formation_energy_with_fermi_level_in_mid_gap_eV": -0.04, "growth_for_these_energies": {"favours_the_defect": "most", "chemical_potentials_from_elements_at_0_K_eV": {"Tl": -0.87, "Pb": -1.31}, "in_equilibrium_with": ["solid PbS from the Materials Project", "solid Ag₃AsS₄ from the Materials Project", "solid TlAgPbAs₂S₅ from the Materials Project"]}, "unpaired_electrons": {"+1": 0, "0": 1, "-1": 0}}, "ground_state": {"method": "r²SCAN", "program": "our DFT code", "energy_above_hull_meV_per_atom": 0, "magnetic_order": "none"}, "notes_on_the_results": {"notes": ["Aligned by the mean electrostatic potential, HSE06's valence-band top lies 0.37 eV below r²SCAN's, and its conduction-band bottom 0.14 eV above r²SCAN's, whose gap is 1.58 eV with the supercell's settings. These values leave out spin–orbit coupling, which narrows the ground state's gap by 0.20 eV. Unless it is said below, a deep level stays put while those edges move, so its depth changes by that edge's shift.", "At a charge of −1, it has 6 S at 3.07 to 3.36 Å, 2 Ag at 3.37 to 3.65 Å and 1 As at 3.59 Å, where Pb had 6 S at 2.84 to 3.29 Å and 1 As at 3.64 Å, and lies 0.3 Å off the site. At a charge of 0, with one unpaired electron and 64% of the atoms' spin on one Tl and five S, it has 6 S at 2.97 to 3.26 Å and 1 Ag at 3.62 Å, where Pb had 6 S at 2.84 to 3.29 Å and 1 Ag at 3.73 Å. At a charge of +1, it has 6 S at 2.79 to 3.19 Å, where Pb had 6 S at 2.84 to 3.29 Å, and lies 0.3 Å off the site.", "The following capture's numbers are only for information, and aren't settled, since its level may in truth be shallow. At a charge of 0 the defect can capture an electron from the conduction-band bottom, which frees 1.74 eV. The atoms then move, by 8.6 amu^½ Å in mass-weighted distance, and give 0.31 eV to phonons, so the emission peaks at 1.44 eV. Of that relaxation, 0.10 eV is the correction for the cell's size, mostly for the ions' polarisation beyond it. The motion and its forces are only those within the cell. By the forces that set off that motion, the phonons' mean energy is 18 meV, and so the Huang–Rhys factor is 17. That makes the band 0.18 eV wide at half its height in the cold, and 0.30 eV at 300 K. The two states' parabolas cross 1.7 eV up, which is the classical barrier to capture without light. Any error in HSE06's gap passes into these energies.", "At a charge of +1 at least one starting structure didn't settle, or rearranged the whole cell, and is left out. Spin–orbit coupling is left out, and could move a level in the 6p shell of Tl by half an eV or more, though hardly one in its 6s shell.", "With the Fermi level less than 1.08 eV below the conduction-band bottom its energy is below zero, so it would form until it had pushed the Fermi level back.", "The level (+1/0) lies inside r²SCAN's own valence band, and would leave the gap if it moved with that edge to HSE06's. The depth of the level (0/−1) is nearly all the valence-band top's move to HSE06's and the size correction, so it may in truth be shallow. The charge 0 is stable by only 0.01 eV, which is within this method's error, so it may not be stable at all. Only the nearest neighbours are listed, so longer bonds may be left out.", "The remaining notes are on the crystal's structure and ground state.", "The ground state's band edges weren't searched for again with spin–orbit coupling, so its gap with that may be too wide."]}, "run_times": {"this_property": ["Our DFT code, r²SCAN single point (24 atoms, 18 k-points): 18 s on 4 vCPUs (Intel Xeon).", "Our DFT code, HSE06 single point with band energies (24 atoms, 18 k-points, bands at 3 k-points): 1.7 min on 32 vCPUs (Intel Xeon).", "Our DFT code, r²SCAN single point with band energies (24 atoms, 32 k-points, bands at 4 k-points): 9 s on 16 vCPUs (Intel Xeon).", "Our DFT code, r²SCAN DFPT Γ-point phonons, permittivity and Born charges with their ground state (24 atoms, 36 k-points, further k-points of its own for the field's response): 3.0 min on 16 vCPUs (Intel Xeon).", "pydefect, finite-size charge corrections, 18 runs: 2 to 5 s each on 4 vCPUs, summing to 54 s.", "Its runs, timed or not, include those on the perfect crystal, and any on an element, but not those behind its hull of competing phases."]}}